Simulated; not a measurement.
{"subject": "Diffusion of O along the Σ5 (210)[001] symmetric tilt boundary of W (bcc)", "series": ["Solutes and the host's own atoms diffusing along the Σ5 (210)[001] symmetric tilt boundary of W (bcc), in which the moving element changes", "Diffusion of O along grain boundaries of W (bcc), in which the boundary changes", "Diffusion of O along the Σ5 (210)[001] symmetric tilt boundary of metals, in which the host changes"], "method": "Plane-wave PAW r²SCAN, at a cutoff of 540 eV, with no spin–orbit coupling, zero-point energy, tunnelling or entropy. The periodic cell has 146 sites and one defect, 7.1 Å from its images. Its size is fixed, as are the atoms at its second boundary, 13.2 Å away. The perfect crystal's cell has 128 sites, and meshes that are about as dense. A learned potential proposed the defect's forms and the hops between them, some of several atoms at once, within about 4.5 Å of the boundary. An optimiser of ours then relaxed on r²SCAN's forces the forms that might be lowest, and the forms and saddles of the lowest routes, aiming at 0.03 eV/Å, on 4 k-points and with a Gaussian smearing of 0.25 eV. Those runs had no spin. Hops in which atoms pass from site to site in a ring round the cell were left out. Each relaxed hop was traced from end to end, in steps that move no atom by more than about 1 Å, so a short one may have no points but its ends and its top. No frequencies were calculated. Each energy is a single point on 24 k-points, with a search for lower electronic states, extrapolated from a smearing of 0.15 eV. There the program solves a few k-points and interpolates to the rest, and the search's trials take a coarser mesh. The other methods are such single points on r²SCAN's deciding structures, on 24 k-points, scaled to their own volume of W: PBEsol (510 eV, lengths × 0.9952) and RPBE (510 eV, lengths × 1.0091). Lengths, charges and moments are r²SCAN's. A route is a chain of hops that carries O on without end, at least partly along the named direction, and its migration barrier is its highest point over that defect's lowest form. Each activation energy counts from the lowest state in its own cell, so where the boundary binds the mover it can have a higher one than the crystal and still carry more. An activation energy adds the cost of forming that defect from the lowest state of O in the same cell, with the host's atoms taken from or given to the perfect crystal. O was made to travel only as an interstitial.", "known_errors": "In random cases without a gap, a second search, twice as hard and on another potential, changed the easiest direction's value by 0.03 eV on average (2% of the mean value), and by over 0.1 eV in 4 of 32, and the other direction's by 0.02 eV on average (1% of the mean value), and by over 0.1 eV in 3 of 32. In tests, mostly of metals' grain boundaries, a new search in a cell of about twice the area changed the easiest direction's value by 0.15 eV on average (8% of the mean value), and by over 0.1 eV in 7 of 12, and the other direction's by 0.13 eV on average (6% of the mean value), and by over 0.1 eV in 3 of 11. One ordered boundary or interface at 0 K isn't a real one, which is more disordered and has many routes.", "lab_check": "This sort missed its lab check, of activation energies in metals. Differences between guests in one metal were off by 0.41 eV, or 148% of their measured size. Differences between metals' self-diffusion were off by 0.50 eV, or 54% of their measured size. Most guests' measurements are of the triple product, which includes segregation, and were compared with the route's top over the guest in the perfect crystal. The median of three of our higher-energy boundaries stood for a polycrystal. Each was taken in its easiest direction, though a real polycrystal needs the harder ones too.", "clean_boundary": {"method": "r²SCAN", "crystal": "bcc", "sigma": 5, "disorientation_deg": 36.87, "energy_J_m2": 2.856, "excess_volume_A": 0.3, "work_of_separation_J_m2": 5.21, "roomiest_hole_radius_A": 2.09, "roomiest_hole_radius_in_the_bulk_A": 1.77, "repeat_in_coincidence_cells": 4, "found_by": "A search of 7,752 trials on interatomic potentials, ranked by the learned PET-MAD, varied the grains' slide, the boundary's number of atoms and its repeat, at the crystal's composition. r²SCAN relaxed the lowest candidates, and this is the lowest of those that ended soundly, or the simplest that ties with it. Another form lies within 3% of its energy."}, "in_the_perfect_crystal": [{"defect": "O on a site", "searched": {"PET-MAD": {"starts": 5, "forms": 1}, "r²SCAN": {"forms": 1}}, "forms": [{"form": "A", "O": {"neighbours_A": {"W": [2.05, 2.21, 2.21, 2.21, 2.21]}, "next_atom_beyond_those_A": 3.44, "Voronoi_volume_A3": 13.7, "from_the_nearest_W_site_A": 1.29, "Bader_charge_e": -1.23}, "over_the_lowest_form_eV": {"r²SCAN": 0.0}}], "lowest_form_over_the_lowest_state_of_O_here_eV": {"r²SCAN": 0.28, "PBEsol": 0.25, "RPBE": 0.18}}, {"defect": "O as an interstitial", "searched": {"PET-MAD": {"starts": 22, "forms": 2, "paths": 61}, "r²SCAN": {"forms": 1, "paths": 6, "further_tops_looked_at": 6}}, "forms": [{"form": "A", "O": {"neighbours_A": {"W": [1.95, 1.95, 1.95, 1.96]}, "next_atom_beyond_those_A": 2.91, "Voronoi_volume_A3": 10.2, "Bader_charge_e": -1.31}, "over_the_lowest_form_eV": {"r²SCAN": 0.0}}], "lowest_form_over_the_lowest_state_of_O_here_eV": {"r²SCAN": 0.0, "PBEsol": 0.0, "RPBE": 0.0}, "main_hops": [{"hop": 1, "between_forms": ["A", "A"], "atoms_that_move_A": [["O", 1.12]], "O_at_the_top": {"neighbours_A": {"W": [1.92, 1.92, 2.01, 2.27, 2.28]}, "next_atom_beyond_those_A": 2.69, "Voronoi_volume_A3": 10.0, "Bader_charge_e": -1.32}, "top_over_its_two_ends_eV": {"r²SCAN": [0.17, 0.17]}, "top_over_the_lowest_form_eV": {"r²SCAN": 0.17}}], "lowest_route_in_any_direction": {"hops_in_a_repeat": 3, "repeat_A": 2.74, "highest_hop": 1, "migration_barrier_eV": {"r²SCAN": 0.17, "PBEsol": 0.2, "RPBE": 0.21}}}], "at_the_boundary": [{"defect": "O on a site", "searched": {"PET-MAD": {"starts": 41, "forms": 25}, "r²SCAN": {"forms": 3}}, "forms": [{"form": "A", "O": {"height_A": 0.97, "neighbours_A": {"W": [2.03, 2.11, 2.13, 2.13, 2.15]}, "next_atom_beyond_those_A": 3.3, "Voronoi_volume_A3": 11.8, "from_the_nearest_W_site_A": 0.85, "Bader_charge_e": -1.28}, "host_atoms_well_off_their_sites": 2, "over_the_lowest_form_eV": {"r²SCAN": 0.0}}], "lowest_form_over_the_lowest_state_of_O_here_eV": {"r²SCAN": 0.42, "PBEsol": 0.32, "RPBE": 0.3}}, {"defect": "O as an interstitial", "searched": {"PET-MAD": {"starts": 224, "forms": 98, "paths": 1218}, "r²SCAN": {"forms": 25, "paths": 27, "further_tops_looked_at": 26}}, "forms": [{"form": "A", "O": {"height_A": 0.94, "neighbours_A": {"W": [2.04, 2.08, 2.1, 2.16, 2.16]}, "next_atom_beyond_those_A": 3.29, "Voronoi_volume_A3": 12.0, "Bader_charge_e": -1.3}, "over_the_lowest_form_eV": {"r²SCAN": 0.0}}, {"form": "B", "O": {"height_A": 0.94, "neighbours_A": {"W": [2.04, 2.09, 2.09, 2.16, 2.16]}, "next_atom_beyond_those_A": 3.29, "Voronoi_volume_A3": 12.0, "Bader_charge_e": -1.3}, "over_the_lowest_form_eV": {"r²SCAN": 0.04}}, {"form": "C", "O": {"height_A": 0.94, "neighbours_A": {"W": [2.04, 2.08, 2.1, 2.16, 2.17]}, "next_atom_beyond_those_A": 3.29, "Voronoi_volume_A3": 12.0, "Bader_charge_e": -1.3}, "host_atoms_well_off_their_sites": 3, "over_the_lowest_form_eV": {"r²SCAN": 0.07}}, {"form": "D", "O": {"height_A": 0.54, "neighbours_A": {"W": [2.07, 2.1, 2.13, 2.18, 2.35]}, "next_atom_beyond_those_A": 3.08, "Voronoi_volume_A3": 12.2, "Bader_charge_e": -1.3}, "host_atoms_well_off_their_sites": 2, "over_the_lowest_form_eV": {"r²SCAN": 0.21}}, {"form": "E", "O": {"height_A": 0.67, "neighbours_A": {"W": [2.13, 2.14, 2.18, 2.18, 2.2, 2.37]}, "next_atom_beyond_those_A": 3.24, "Voronoi_volume_A3": 11.1, "Bader_charge_e": -1.33}, "over_the_lowest_form_eV": {"r²SCAN": 0.57}}, {"form": "F", "O": {"height_A": 0.66, "neighbours_A": {"W": [2.13, 2.15, 2.18, 2.18, 2.2, 2.38]}, "next_atom_beyond_those_A": 3.23, "Voronoi_volume_A3": 11.2, "Bader_charge_e": -1.33}, "host_atoms_well_off_their_sites": 3, "over_the_lowest_form_eV": {"r²SCAN": 0.6}}, {"form": "G", "O": {"height_A": 0.44, "neighbours_A": {"W": [2.05, 2.06, 2.06, 2.1]}, "next_atom_beyond_those_A": 2.97, "Voronoi_volume_A3": 12.3, "Bader_charge_e": -1.27}, "over_the_lowest_form_eV": {"r²SCAN": 0.6}}, {"form": "H", "O": {"height_A": 0.06, "neighbours_A": {"W": [2.03, 2.03, 2.07, 2.19]}, "next_atom_beyond_those_A": 2.79, "Voronoi_volume_A3": 12.4, "Bader_charge_e": -1.28}, "over_the_lowest_form_eV": {"r²SCAN": 0.92}}, {"form": "I", "O": {"height_A": 1.06, "neighbours_A": {"W": [1.95, 1.95, 2.12, 2.15, 2.27]}, "next_atom_beyond_those_A": 3.3, "Voronoi_volume_A3": 11.1, "Bader_charge_e": -1.31}, "over_the_lowest_form_eV": {"r²SCAN": 1.07}}, {"form": "J", "O": {"height_A": 0.42, "neighbours_A": {"W": [1.99, 2.09, 2.1, 2.1, 2.1]}, "next_atom_beyond_those_A": 2.79, "Voronoi_volume_A3": 10.4, "Bader_charge_e": -1.3}, "over_the_lowest_form_eV": {"r²SCAN": 1.24}}, {"form": "K", "O": {"height_A": 1.4, "neighbours_A": {"W": [2.12, 2.16, 2.19, 2.25, 2.25, 2.41, 2.44]}, "next_atom_beyond_those_A": 3.09, "Voronoi_volume_A3": 10.4, "Bader_charge_e": -1.27}, "over_the_lowest_form_eV": {"r²SCAN": 1.32}}], "lowest_form_over_the_lowest_state_of_O_here_eV": {"r²SCAN": 0.0, "PBEsol": 0.0, "RPBE": 0.0}, "main_hops": [{"hop": 1, "between_forms": ["G", "F"], "atoms_that_move_A": [["O", 1.2], ["W", 0.82]], "O_at_the_top": {"height_A": 0.6, "neighbours_A": {"W": [2.07, 2.13, 2.19, 2.21, 2.34, 2.38]}, "next_atom_beyond_those_A": 3.2, "Voronoi_volume_A3": 11.4, "Bader_charge_e": -1.31}, "top_over_its_two_ends_eV": {"r²SCAN": [0.25, 0.25]}, "top_over_the_lowest_form_eV": {"r²SCAN": 0.85}}, {"hop": 2, "between_forms": ["D", "E"], "atoms_that_move_A": [["W", 1.46], ["W", 1.24], ["W", 1.16], ["W", 1.15], ["W", 1.12]], "W_at_the_top": {"height_A": 0.16, "neighbours_A": {"O": [2.06]}, "next_atom_beyond_those_A": 2.53, "Voronoi_volume_A3": 15.2, "Bader_charge_e": 0.25}, "top_over_its_two_ends_eV": {"r²SCAN": [0.65, 0.3]}, "top_over_the_lowest_form_eV": {"r²SCAN": 0.86}}, {"hop": 3, "between_forms": ["D", "E"], "atoms_that_move_A": [["O", 1.98]], "O_at_the_top": {"height_A": 0.09, "neighbours_A": {"W": [2.03, 2.03, 2.14, 2.15]}, "next_atom_beyond_those_A": 2.78, "Voronoi_volume_A3": 12.2, "Bader_charge_e": -1.27}, "top_over_its_two_ends_eV": {"r²SCAN": [0.77, 0.41]}, "top_over_the_lowest_form_eV": {"r²SCAN": 0.98}}, {"hop": 4, "between_forms": ["F", "C"], "atoms_that_move_A": [["O", 1.83]], "O_at_the_top": {"height_A": 0.09, "neighbours_A": {"W": [2.03, 2.04, 2.14, 2.14]}, "next_atom_beyond_those_A": 2.78, "Voronoi_volume_A3": 12.1, "Bader_charge_e": -1.27}, "top_over_its_two_ends_eV": {"r²SCAN": [0.41, 0.93]}, "top_over_the_lowest_form_eV": {"r²SCAN": 1.0}}, {"hop": 5, "between_forms": ["H", "I"], "atoms_that_move_A": [["O", 1.86]], "O_at_the_top": {"height_A": 0.71, "neighbours_A": {"W": [1.98, 1.98, 2.0, 2.02]}, "next_atom_beyond_those_A": 2.84, "Voronoi_volume_A3": 11.8, "Bader_charge_e": -1.3}, "top_over_its_two_ends_eV": {"r²SCAN": [0.31, 0.16]}, "top_over_the_lowest_form_eV": {"r²SCAN": 1.23}}, {"hop": 6, "between_forms": ["A", "K"], "atoms_that_move_A": [["O", 1.4]], "O_at_the_top": {"height_A": 1.39, "neighbours_A": {"W": [2.09, 2.09, 2.16, 2.17, 2.3]}, "next_atom_beyond_those_A": 2.7, "Voronoi_volume_A3": 10.9, "Bader_charge_e": -1.27}, "top_over_its_two_ends_eV": {"r²SCAN": [1.52, 0.2]}, "top_over_the_lowest_form_eV": {"r²SCAN": 1.52}}, {"hop": 7, "between_forms": ["J", "K"], "atoms_that_move_A": [["O", 1.17]], "O_at_the_top": {"height_A": 1.08, "neighbours_A": {"W": [2.14, 2.16, 2.17, 2.24, 2.25, 2.53, 2.55, 2.62]}, "next_atom_beyond_those_A": 3.49, "Voronoi_volume_A3": 10.5, "Bader_charge_e": -1.27}, "top_over_its_two_ends_eV": {"r²SCAN": [0.3, 0.22]}, "top_over_the_lowest_form_eV": {"r²SCAN": 1.54}}, {"hop": 8, "between_forms": ["I", "J"], "atoms_that_move_A": [["O", 1.62]], "O_at_the_top": {"height_A": 0.97, "neighbours_A": {"W": [1.95, 1.95, 2.1, 2.14]}, "next_atom_beyond_those_A": 2.72, "Voronoi_volume_A3": 11.0, "Bader_charge_e": -1.29}, "top_over_its_two_ends_eV": {"r²SCAN": [1.05, 0.89]}, "top_over_the_lowest_form_eV": {"r²SCAN": 2.12}}], "lowest_route_along_[001]": {"hops_in_a_repeat": 14, "repeat_A": {"[001]": 12.68, "[1-20]": 0.0}, "highest_hop": 4, "migration_barrier_eV": {"r²SCAN": 1.0, "PBEsol": 0.89, "RPBE": 0.86}}, "lowest_route_along_[1-20]": {"hops_in_a_repeat": 7, "repeat_A": {"[001]": 0.0, "[1-20]": 7.09}, "highest_hop": 8, "migration_barrier_eV": {"r²SCAN": 2.12, "PBEsol": 2.03, "RPBE": 1.93}}}], "result": {"in the perfect crystal": {"carried_in_r²SCAN_by": "O as an interstitial", "activation_energy_eV": {"r²SCAN": 0.17, "PBEsol": 0.2, "RPBE": 0.21}}, "along [001]": {"carried_in_r²SCAN_by": "O as an interstitial", "activation_energy_eV": {"r²SCAN": 1.0, "PBEsol": 0.89, "RPBE": 0.86}}, "along [1-20]": {"carried_in_r²SCAN_by": "O as an interstitial", "activation_energy_eV": {"r²SCAN": 2.12, "PBEsol": 2.03, "RPBE": 1.93}}, "segregation_energy_eV_negative_if_bound": {"r²SCAN": -3.41, "PBEsol": -3.22, "RPBE": -3.11}, "easiest_top_over_the_lowest_state_in_the_perfect_crystal_eV": {"r²SCAN": -2.41, "PBEsol": -2.33, "RPBE": -2.25}, "easiest_direction_less_the_perfect_crystal_eV": {"r²SCAN": 0.83, "PBEsol": 0.69, "RPBE": 0.66}, "agreement": "The methods agree on the sign. In r²SCAN, PBEsol and RPBE the activation energy is higher along the boundary. They span 0.17 eV, or 20% of the largest.", "with_the_segregation_energy_counted": {"about": "That difference plus the segregation energy is the change in the activation energy of the flux of O, while it's dilute and in equilibrium with the perfect crystal. A strongly bound one soon fills its sites, and then gains less.", "easiest_direction_less_the_perfect_crystal_eV": {"r²SCAN": -2.58, "PBEsol": -2.53, "RPBE": -2.45}, "agreement": "The methods agree on the sign. In r²SCAN, PBEsol and RPBE that flux has a lower activation energy along the boundary. They span 0.13 eV, or 5% of the largest."}, "log10_rates": {"about": "The common logarithm of (kT/h) exp(−E/kT), per second, with that activation energy as E. The prefactor is assumed, and entropies and correlation are left out, so it may be off by a few powers of ten.", "at_100_C": {"easiest direction": {"r²SCAN": -0.6, "PBEsol": 0.9, "RPBE": 1.3, "spread": 1.9}, "perfect crystal": {"r²SCAN": 10.6, "PBEsol": 10.2, "RPBE": 10.1, "spread": 0.5}}, "at_400_C": {"easiest direction": {"r²SCAN": 5.7, "PBEsol": 6.5, "RPBE": 6.7, "spread": 1.0}, "perfect crystal": {"r²SCAN": 11.9, "PBEsol": 11.6, "RPBE": 11.6, "spread": 0.3}}}}, "structures": {"of": "O as an interstitial, at the boundary, relaxed in r²SCAN", "cell_A": [[12.676, 0.0, 0.0], [0.0, 7.0861, 0.0], [0.0, 0.0, 26.4684]], "boundary_at_z_A": 13.23, "symbols": "W W W W W W W W W W W W W W W W W W W W W W W W W W W W W W W W W W W W W W W W W W W W W W W W W W W W W W W W W W W W W W W W W W W W W W W W W W W W W W W W W W W W W W W W W W W W W W W W W W W W W W W W W W W W W W W W W W W W W W W W W W W W W W W W W W W W W W W W W W W W W W W W W W O", "lowest_form_A": [[3.17, 1.64, 0.0], [10.77, 1.75, 0.14], [0.67, 1.76, 0.32], [5.54, 4.14, 1.03], [8.75, 4.18, 1.05], [2.37, 4.17, 1.06], [11.91, 4.21, 1.06], [7.13, 6.47, 1.43], [4.02, 6.43, 1.46], [10.3, 6.39, 1.52], [0.83, 6.36, 1.56], [5.5, 6.36, 24.9], [8.72, 6.39, 24.95], [2.32, 6.43, 25.01], [11.88, 6.47, 25.04], [7.11, 4.21, 25.4], [3.97, 4.17, 25.41], [10.26, 4.18, 25.42], [0.79, 4.14, 25.44], [5.67, 1.76, 26.15], [8.24, 1.75, 26.32], [5.56, 1.44, 2.29], [8.78, 1.42, 2.39], [2.38, 1.4, 2.48], [11.9, 1.38, 2.52], [7.16, 3.55, 3.09], [3.97, 3.54, 3.1], [10.34, 3.54, 3.12], [0.8, 3.53, 3.14], [5.57, 5.7, 3.7], [8.73, 5.69, 3.74], [2.4, 5.68, 3.76], [11.9, 5.68, 3.78], [7.14, 0.71, 4.45], [3.99, 0.7, 4.48], [10.31, 0.7, 4.5], [0.81, 0.69, 4.52], [5.56, 2.84, 5.18], [8.73, 2.84, 5.2], [2.39, 2.84, 5.23], [11.9, 2.84, 5.25], [7.14, 4.97, 5.86], [3.98, 4.97, 5.88], [10.31, 4.97, 5.89], [0.81, 4.97, 5.91], [5.56, 0.01, 6.58], [8.72, 0.0, 6.59], [2.4, 7.08, 6.62], [11.9, 7.08, 6.63], [7.14, 2.12, 7.31], [3.98, 2.12, 7.32], [10.31, 2.12, 7.33], [0.81, 2.11, 7.34], [5.56, 4.25, 7.97], [8.72, 4.25, 7.98], [2.4, 4.25, 8.02], [11.89, 4.25, 8.02], [7.14, 6.39, 8.69], [3.97, 6.38, 8.72], [10.31, 6.38, 8.73], [0.8, 6.37, 8.76], [5.56, 1.41, 9.44], [8.72, 1.41, 9.45], [2.39, 1.37, 9.48], [11.89, 1.37, 9.49], [7.14, 3.56, 10.09], [3.98, 3.55, 10.11], [10.29, 3.54, 10.11], [0.8, 3.51, 10.09], [5.55, 5.7, 10.72], [8.72, 5.7, 10.72], [2.4, 5.62, 10.88], [11.88, 5.61, 10.88], [7.14, 0.73, 11.67], [3.97, 0.67, 11.69], [10.31, 0.67, 11.71], [0.79, 0.81, 11.7], [5.57, 2.91, 12.17], [8.7, 2.92, 12.17], [2.42, 2.88, 12.15], [11.84, 2.89, 12.16], [7.11, 5.34, 12.89], [4.59, 5.44, 13.18], [9.63, 5.46, 13.2], [2.14, 5.12, 13.66], [12.08, 5.15, 13.65], [7.13, 2.97, 14.26], [3.95, 2.89, 14.3], [10.3, 2.9, 14.3], [0.78, 2.82, 14.3], [5.58, 0.64, 14.68], [8.67, 0.64, 14.68], [2.41, 0.72, 14.82], [11.83, 0.72, 14.83], [7.12, 5.64, 15.53], [3.93, 5.68, 15.7], [10.3, 5.68, 15.71], [0.78, 5.73, 15.8], [5.53, 3.54, 16.34], [8.71, 3.54, 16.34], [2.35, 3.54, 16.38], [11.88, 3.55, 16.38], [7.12, 1.38, 16.95], [3.95, 1.4, 17.0], [10.28, 1.4, 17.01], [0.78, 1.42, 17.04], [5.54, 6.38, 17.72], [8.69, 6.39, 17.72], [2.37, 6.39, 17.78], [11.86, 6.39, 17.79], [7.12, 4.25, 18.43], [3.94, 4.25, 18.47], [10.28, 4.25, 18.48], [0.78, 4.25, 18.51], [5.53, 2.12, 19.12], [8.7, 2.12, 19.12], [2.36, 2.12, 19.16], [11.86, 2.12, 19.16], [7.12, 7.08, 19.82], [3.95, 7.09, 19.86], [10.28, 0.0, 19.87], [0.77, 0.01, 19.9], [5.53, 4.97, 20.56], [8.7, 4.97, 20.57], [2.36, 4.97, 20.6], [11.86, 4.97, 20.61], [7.11, 2.84, 21.22], [3.94, 2.84, 21.24], [10.28, 2.84, 21.26], [0.77, 2.84, 21.29], [5.53, 0.7, 21.94], [8.7, 0.7, 21.96], [2.35, 0.7, 22.0], [11.86, 0.71, 22.02], [7.11, 5.68, 22.69], [3.94, 5.68, 22.71], [10.28, 5.7, 22.73], [0.77, 5.7, 22.77], [5.54, 3.53, 23.34], [8.68, 3.54, 23.35], [2.37, 3.55, 23.37], [11.85, 3.55, 23.38], [7.11, 1.38, 23.95], [3.96, 1.4, 23.99], [10.23, 1.42, 24.08], [0.78, 1.44, 24.18], [13.47, 5.95, 12.3]], "top_of_the_easiest_route_A": [[3.17, 1.64, 0.0], [10.77, 1.75, 0.14], [0.67, 1.76, 0.32], [5.54, 4.14, 1.03], [8.75, 4.18, 1.05], [2.37, 4.17, 1.06], [11.91, 4.21, 1.06], [7.13, 6.47, 1.43], [4.02, 6.43, 1.46], [10.3, 6.39, 1.52], [0.83, 6.36, 1.56], [5.5, 6.36, 24.9], [8.72, 6.39, 24.95], [2.32, 6.43, 25.01], [11.88, 6.47, 25.04], [7.11, 4.21, 25.4], [3.97, 4.17, 25.41], [10.26, 4.18, 25.42], [0.79, 4.14, 25.44], [5.67, 1.76, 26.15], [8.24, 1.75, 26.32], [5.56, 1.44, 2.3], [8.78, 1.41, 2.39], [2.38, 1.39, 2.48], [11.9, 1.38, 2.52], [7.16, 3.54, 3.09], [3.97, 3.54, 3.1], [10.33, 3.54, 3.12], [0.8, 3.52, 3.13], [5.58, 5.69, 3.7], [8.73, 5.68, 3.74], [2.4, 5.67, 3.75], [11.9, 5.67, 3.78], [7.15, 0.7, 4.46], [4.0, 0.69, 4.47], [10.3, 0.69, 4.5], [0.81, 0.68, 4.51], [5.57, 2.83, 5.18], [8.73, 2.83, 5.22], [2.4, 2.83, 5.22], [11.9, 2.83, 5.24], [7.15, 4.95, 5.88], [3.99, 4.95, 5.87], [10.31, 4.96, 5.9], [0.81, 4.96, 5.89], [5.58, -0.02, 6.58], [8.72, -0.02, 6.62], [2.4, 7.07, 6.59], [11.88, 7.08, 6.63], [7.15, 2.1, 7.33], [3.99, 2.1, 7.31], [10.3, 2.1, 7.34], [0.8, 2.1, 7.32], [5.57, 4.23, 7.98], [8.72, 4.23, 8.03], [2.4, 4.23, 7.97], [11.88, 4.23, 8.01], [7.16, 6.36, 8.74], [3.99, 6.37, 8.69], [10.3, 6.36, 8.76], [0.79, 6.38, 8.69], [5.57, 1.37, 9.44], [8.73, 1.36, 9.51], [2.4, 1.38, 9.45], [11.89, 1.38, 9.49], [7.13, 3.51, 10.12], [3.97, 3.5, 10.08], [10.31, 3.52, 10.12], [0.81, 3.53, 10.08], [5.53, 5.66, 10.75], [8.72, 5.62, 10.93], [2.34, 5.66, 10.63], [11.92, 5.66, 10.81], [7.17, 0.62, 11.77], [3.96, 0.72, 11.68], [10.26, 0.62, 11.8], [0.71, 0.72, 11.62], [5.55, 2.81, 12.16], [8.72, 2.95, 12.19], [2.36, 2.87, 12.16], [11.92, 2.94, 12.18], [6.26, 5.41, 13.29], [3.81, 5.02, 12.74], [8.77, 5.35, 13.56], [1.18, 5.37, 13.08], [11.33, 5.43, 13.34], [7.17, 2.92, 14.3], [4.02, 2.89, 14.31], [10.29, 2.93, 14.29], [0.76, 2.97, 14.29], [5.57, 0.7, 14.8], [8.74, 0.74, 14.79], [2.38, 0.74, 14.81], [11.89, 0.73, 14.76], [7.15, 5.72, 15.74], [4.01, 5.67, 15.58], [10.3, 5.73, 15.76], [0.72, 5.7, 15.65], [5.56, 3.57, 16.35], [8.72, 3.58, 16.38], [2.37, 3.58, 16.35], [11.86, 3.57, 16.37], [7.12, 1.43, 17.01], [3.94, 1.42, 16.99], [10.3, 1.43, 17.02], [0.78, 1.43, 17.02], [5.52, 6.4, 17.73], [8.71, 6.41, 17.77], [2.36, 6.4, 17.71], [11.88, 6.41, 17.77], [7.12, 4.27, 18.48], [3.94, 4.27, 18.44], [10.3, 4.27, 18.5], [0.78, 4.27, 18.47], [5.53, 2.14, 19.13], [8.71, 2.14, 19.15], [2.36, 2.14, 19.14], [11.88, 2.14, 19.15], [7.11, 7.1, 19.86], [3.93, 7.1, 19.84], [10.3, 0.02, 19.89], [0.78, 0.02, 19.88], [5.52, 4.98, 20.57], [8.7, 4.99, 20.59], [2.36, 4.99, 20.58], [11.88, 4.99, 20.6], [7.11, 2.85, 21.23], [3.94, 2.85, 21.23], [10.29, 2.85, 21.28], [0.78, 2.86, 21.28], [5.52, 0.71, 21.95], [8.71, 0.71, 21.97], [2.35, 0.71, 21.98], [11.87, 0.72, 22.01], [7.11, 5.69, 22.7], [3.94, 5.69, 22.7], [10.29, 5.7, 22.74], [0.77, 5.71, 22.76], [5.54, 3.54, 23.34], [8.68, 3.55, 23.35], [2.37, 3.55, 23.36], [11.86, 3.56, 23.38], [7.11, 1.39, 23.95], [3.95, 1.4, 23.99], [10.23, 1.42, 24.08], [0.78, 1.45, 24.18], [2.82, -0.34, 13.14]]}, "run_times": ["search for forms and paths on the learned potential PET-MAD, 28 runs (128 to 147 atoms): 1 to 2,692 s each on 8 vCPUs (AMD EPYC, AMD EPYC 9755, Intel Xeon).", "search for forms and paths on the learned potential PET-MAD, 2 runs (146 to 147 atoms): 21 to 5,723 s each on 16 vCPUs (AMD EPYC, Intel Xeon 6975P-C).", "r²SCAN relaxations of forms, paths and saddles in the DFT code, 61 runs (146 to 147 atoms): 285 to 3,136 s each on 16 vCPUs (AMD EPYC, AMD EPYC 9755, Intel Xeon, Intel Xeon 6975P-C, Intel Xeon Platinum 8375C, Intel Xeon Platinum 8488C).", "force constants on the learned potential PET-MAD, from which DFT's optimiser starts (146 atoms): 54 s on 8 vCPUs (AMD EPYC 9755).", "r²SCAN relaxations of forms, paths and saddles in the DFT code (146 atoms): 16 s on one H100.", "r²SCAN single point, with a search for lower electronic states, in the DFT code, 24 runs (128 to 147 atoms): 40 to 64 s each on one H100.", "PBEsol stresses of the perfect crystal, for its lattice, in the DFT code (1 atoms): 4 s on 16 vCPUs (AMD EPYC).", "PBEsol single point, with a search for lower electronic states, in the DFT code, 10 runs (128 to 147 atoms): 16 to 30 s each on one H100.", "RPBE stresses of the perfect crystal, for its lattice, in the DFT code (1 atoms): 5 s on 16 vCPUs (AMD EPYC).", "RPBE single point, with a search for lower electronic states, in the DFT code, 10 runs (128 to 147 atoms): 16 to 34 s each on one H100.", "r²SCAN relaxations of forms, paths and saddles in the DFT code, 14 runs (128 to 129 atoms): 127 to 3,894 s each on 8 vCPUs (AMD EPYC, AMD EPYC 9755, Intel Xeon).", "r²SCAN single point, with a search for lower electronic states, in the DFT code (128 atoms): 533 s on 16 vCPUs (AMD EPYC).", "PBEsol single point, with a search for lower electronic states, in the DFT code (128 atoms): 125 s on 16 vCPUs (AMD EPYC).", "RPBE single point, with a search for lower electronic states, in the DFT code (128 atoms): 130 s on 16 vCPUs (AMD EPYC)."]}